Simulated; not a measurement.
{"formula": "Na4MgSi2Te6", "space_group": "C2", "property": "spin–orbit splittings at the band edges", "method": {"name": "r²SCAN with spin–orbit coupling", "program": "dft", "known_error": "In our tests on 11 semiconductors with no atom heavier than tellurium, r²SCAN's split-off energies were typically 5% under the measured ones (in Carrier and Wei, arXiv:cond-mat/0403409), while its gaps are usually too narrow, and its spin splittings have had only one test against measurement (Sakano et al., arXiv:1205.3005)."}, "notes": ["The bands, and so the gap, were made self-consistent with spin–orbit coupling, with no atom moved.", "Coordinates of k are in the reciprocal axes of the conventional cell.", "The remaining notes are on the crystal's structure and ground state.", "The gap in r²SCAN+rVV10 is typically 20 to 30% too narrow, by our tests.", "With spin–orbit coupling a gap in r²SCAN+rVV10 is usually too narrow, so it needn't be nearer the real one than the gap without."], "values": {"r²SCAN_gap_without_the_coupling_eV": 2.21, "r²SCAN_gap_with_the_coupling_eV": 2.06, "valence_top_at": "near k = (0.17, 0, 0.02)", "conduction_bottom_at": "near k = (0.17, 0, 0.37)", "valence_spin_splitting_meV": 25, "valence_spin_splitting_coefficient_α_eV_Å": 0.39, "conduction_spin_splitting_meV": 24}, "structure": {"cell": {"a": 8.123, "b": 12.818, "c": 7.574, "beta": 107.07}, "sites": [["Na", "2a", 0, 0, 0], ["Na", "2a", 0, 0.3063, 0], ["Na", "2a", 0, 0.6277, 0], ["Na", "2b", 0, 0.4625, 0.5], ["Mg", "2b", 0, 0.8172, 0.5], ["Si", "4c", 0.1506, 0.1431, 0.5545], ["Te", "4c", 0.2268, 0.975, 0.7343], ["Te", "4c", 0.2373, 0.654, 0.7206], ["Te", "4c", 0.2357, 0.7994, 0.2498]], "relaxed_in": "r²SCAN+rVV10", "starting_structure": "a guess, made by putting other elements into another crystal's structure, and relaxing or resizing it with learned potentials"}, "ground_state": {"method": "r²SCAN+rVV10", "program": "dft", "energy_above_hull_meV_per_atom": 0, "magnetic_order": "none"}, "notes_on_the_results": {"notes": ["Without the coupling, neither edge is a threefold level that lies clear of the other bands, so no split-off energy is given.", "Spins at the valence edge: the band's two branches lie 25 meV apart. The edge lies 0.141 Å⁻¹ from Γ, where time reversal makes them meet, and 8.0 meV higher than the band there. Near Γ they part by 2αk, with a linear coefficient α of 0.39 eV Å roughly along [0 0 1], 0.14 along [0 1 0], and next to nothing at right angles to both. The edge's offset is partly in a direction with less splitting, and parts the levels only as 0.036 Å⁻¹ would at the largest α. The spins keep mostly to one axis, roughly along [3 0 1]. Their component along it makes up 100% of their squared length, with each direction of k weighted by its splitting squared. But the spin–orbit field that splits the branches keeps less to one axis than the spins do, since they follow it more fully along some axes than along others. The field's share, which is the largest α² over the sum of α² along α's three principal axes, is 87%, and counts as the overall share. Rashba's pattern makes up 49% of the spins' squared length, with the same weights.", "Spins at the conduction edge: the band's two branches lie 24 meV apart. The edge lies 0.146 Å⁻¹ from the zone-boundary point k = (0, 0, 0.5), where time reversal makes them meet, and 23 meV lower than the band there. The mean of the two branches is lower at the edge too, and without the coupling the edge already lies 0.12 Å⁻¹ from that point. So it has been moved by something besides the splitting, and no linear coefficient describes it. Close to that point the band's branches part by 2αk, with α of 0.16 eV Å roughly along [0 0 1] and next to nothing across it, which doesn't count as the edge's."]}, "run_times": {"this_property": ["r²SCAN single point (13 atoms, 3×3×3 k-mesh): 18 s on 4 vCPUs (Intel Xeon).", "r²SCAN single point (13 atoms, 5×5×5 k-mesh): 19 s on 16 vCPUs (Intel Xeon).", "r²SCAN single point with band energies, 2 runs (13 atoms, 3×3×3 k-mesh): 11 s (bands at 44 k-points) and 23 s (bands at 78 k-points) on 16 vCPUs (Intel Xeon).", "r²SCAN single point with band energies, 2 runs (13 atoms, 3×3×3 k-mesh, bands at 15 k-points): 21 to 32 s each on 4 vCPUs (Intel Xeon).", "r²SCAN+SOC single point with band energies (13 atoms, 3×3×3 k-mesh, with a search for the band edges over many further k-points): 1.7 min on 16 vCPUs (Intel Xeon).", "Together these used 47 vCPU-minutes."]}}